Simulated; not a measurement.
{"formula": "Fr2OsBr6", "space_group": "Fm-3m", "property": "Mössbauer parameters", "of": {"nucleus": "189Os"}, "method": {"name": "r²SCAN+rVV10", "program": "dft", "known_error": "In our tests its isomer shifts missed 5 measured ones by 0.18 mm/s on average, of a range of 5.3."}, "notes": ["The parameters are for atoms at rest. They are calculated with harder PAW data than usual. Velocities are for the γ ray of 36.2 keV. The coupling is eQVzz, for the ground level's tabulated quadrupole moment Q of +860 mb (Stone, IAEA, INDC(NDS)-0833, 2021).", "The hyperfine field rests on the calculated magnetic order, leaves out its orbital and dipolar parts, which can be as large, and isn't given as a value. It has hardly been tested at this nucleus, and may be several times off.", "The isomer shift is against a source of ¹⁸⁹Ir, from the density at the nucleus by a straight line that is fitted to the measured shifts of 5 sites. So few sites, none of them in an alloy, make the known error itself unsure, and three of them are complex ions, which we calculated in salts of our own choice. We haven't compared this nucleus's calculated couplings with measured ones.", "Spin–orbit coupling is left out, which can move the gradients at and beside Os. In our tests it moved some heavy elements' by next to nothing, and Bi's in Bi₂Se₃ by over half.", "The gradients are those of the magnetic state, whose order, uneven filling of the orbitals or slight distortion can give a site a gradient or an asymmetry that the structure's symmetry forbids.", "The gradient at Os depends on how its open d shell is filled, which spin–orbit coupling, left out here, can change. In our tests on four salts of Fe with nearly degenerate d orbitals, the splittings were mostly 1.6 to 3 times too large.", "The remaining notes are on the crystal's structure and ground state.", "Nearly all the compounds of Fr from which the hull is built are copies of like elements' compounds, so a missing competing phase is likelier than usual.", "The ground state's band edges weren't searched for again with spin–orbit coupling, so its gap with that may be too wide. The ground state's two gaps alone don't show whether spin–orbit coupling has inverted the bands.", "Without a U, the gap in r²SCAN+rVV10 of a compound with moments on an open d shell can be several times too narrow.", "With spin–orbit coupling a gap in r²SCAN+rVV10 is usually too narrow, unless the bands are inverted, so it needn't be nearer the real one than the gap without.", "The magnetic orders were compared without spin–orbit coupling, which is strong on Os, and can change which is lowest.", "r²SCAN+rVV10 can choose the wrong magnetic order, or give one to a crystal that really has none."], "caution": "The crystal's structure or ground state is in some doubt; see the notes after the results.", "structure": {"cell": {"a": 10.719}, "sites": [["Fr", "8c", 0.25, 0.25, 0.25], ["Os", "4a", 0, 0, 0], ["Br", "24e", 0.2333, 0, 0]], "relaxed_in": "r²SCAN+rVV10", "starting_structure": "a guess, made by putting other elements into another crystal's structure, with its cell estimated from like compounds, by learned potentials and a fit to DFT's volumes"}, "values": {"sites": {"Os": {"isomer_shift_mm_per_s": 1.05, "contact_hyperfine_field_T": null}}}, "ground_state": {"method": "r²SCAN+rVV10", "program": "dft", "energy_above_hull_meV_per_atom": 0, "magnetic_order": "antiferromagnetic"}, "notes_on_the_results": {"notes": ["At Os the calculation gives a contact hyperfine field of size 41.3 T.", "By Löwdin's projections, Os's d orbitals hold 6.49 electrons, and dxy + dx²−y² − (dxz + dyz)/2 − dz² is −0.58, with z along the axis of Vzz. These counts move charge from anions to cations, so they compare only between sites with like neighbours, and to about 0.03 electron. A positive imbalance makes Vzz more positive, but uneven p orbitals, which aren't counted, often outweigh it.", "The structure's symmetry would allow no gradient at Os, but the magnetic order, or a distortion too slight to be shown, breaks that symmetry.", "The remaining notes are on the crystal's structure and ground state.", "In its magnetic order, a distortion strains the crystal by up to 0.5% and shifts atoms by up to 0.01 Å, which is averaged out in the structure that is given.", "By the formula's charges, its Os has four 5d electrons, and in an octahedron spin–orbit coupling usually leaves such an ion with no moment (J = 0). So the real crystal may well have no moments on Os, and no order of them. In our tests K₂OsBr₆ and Ba₂YIrO₆ kept their moments even with the coupling, though both are really non-magnetic (Warzanowski et al., doi:10.1103/PhysRevB.108.125120, 2023; and Hammerath et al., arXiv:1707.06027, 2017)."]}, "run_times": {"this_property": ["r²SCAN+rVV10 single point with electric field gradients (36 atoms, 64 k-points, spin-polarised, 800 eV cutoff): 7.6 min on 32 vCPUs (Intel Xeon).", "r²SCAN+rVV10 single point (36 atoms, 64 k-points, spin-polarised): 4.8 min on 16 vCPUs (Intel Xeon).", "Together these used 5.3 vCPU-hours."]}}